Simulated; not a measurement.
{"formula": "AcNpTiO6", "space_group": "P312", "property": "magnetic ground state among collinear orders", "method": {"name": "r²SCAN+U (U = 1 eV on Np and 1.4 eV on Ti)", "program": "dft", "known_error": "Our tests don't give its error for the magnetic order of a compound of Np or Pu, and it can choose the wrong order, or give one to a crystal that really has none."}, "notes": ["The moments are spins alone, and a site's is that within a sphere whose radius is about 0.4 of its atom's shortest bond.", "The values with spin–orbit coupling rest on a further run, with no atom moved and the spins started along c. All the others leave it out. A small change in an actinide's spin doesn't show that the coupling matters little.", "The moments on neptunium are the spins alone, without the orbital moment, which opposes the spin and is usually as large or larger. The real moments on neptunium, and their order, may be quite different, or they may vanish.", "With spin–orbit coupling a gap in r²SCAN+U is usually too narrow, so it needn't be nearer the real one than the gap without."], "caution": "Some of these results are doubtful; see the notes after them.", "values": {"magnetic_order": "ferromagnetic", "kind_of_order_is_decided_in_this_method": false, "net_moment_μB_per_formula_unit": 2.0, "magnetisation_T": 0.17, "site_moments_μB": {"Np": 1.82, "O": -0.03}, "with_spin_orbit": {"sizes_of_spin_moments_μB": {"Np": 1.69}, "net_spin_moment_μB_per_formula_unit": 1.89}, "without_it_on_the_same_k_points": {"sizes_of_spin_moments_μB": {"Np": 1.82}, "net_spin_moment_μB_per_formula_unit": 2.0}, "list_of_orders": [{"order": "spins opposed in all of the Np–Np pairs at 5.28 Å and none at 5.48 Å", "energy_meV_per_magnetic_atom": -0.1}, {"order": "parallel spins", "energy_meV_per_magnetic_atom": 0}, {"order": "spins opposed in all of the Np–Np pairs at 5.28 Å and 1/3 at 5.48 Å", "energy_meV_per_magnetic_atom": 1.7}, {"order": "spins opposed in all of the Np–Np pairs at 5.28 Å and 2/3 at 5.48 Å", "energy_meV_per_magnetic_atom": 3.6}]}, "structure": {"cell": {"a": 5.484, "c": 5.277}, "sites": [["Ac", "1a", 0, 0, 0], ["Np", "1d", "1/3", "2/3", 0.5], ["Ti", "1f", "2/3", "1/3", 0.5], ["O", "6l", 0.3823, 0.0207, 0.2904]], "relaxed_in": "r²SCAN+U (U = 1 eV on Np and 1.4 eV on Ti)", "starting_structure": "a calculated one from the Alexandria database"}, "ground_state": {"method": "r²SCAN+U", "program": "dft", "energy_above_hull_meV_per_atom": 69}, "notes_on_the_results": {"notes": ["By their coarse meshes of k-points, the list's energies can be several meV off.", "The magnetic order is undecided, since the lowest states are too close to rank with confidence. One of them has opposed spins and no net moment, and the values are for another.", "No state is clearly lower than this one, of those found from six collinear starts. The list's distances and energies, per Np, are from rougher runs with fewer k-points, on the structure relaxed from parallel spins. With the full k-points, and relaxed only where that promised a gain, the best other state lies 0.1 meV per Np lower. That is so slight that parallel spins are shown by convention. The gap depends on the order: in r²SCAN+U and on the same k-points, another state, with opposed spins and no net moment, has a gap that is 0.10 eV wider. The list leaves out further states, from +3.9 up.", "The electrons with a U may settle in several states, and this is the lowest that a search found in this cell."]}}